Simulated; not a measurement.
{"formula": "Na3OCl", "space_group": "Pm-3m", "property": "point defect", "of": {"defect": "interstitial Cl"}, "method": {"name": "HSE06 supercell at one k-point, with the atoms held where r²SCAN left them after a search in PBEsol, and corrected for its size", "program": "VASP 6.6.1, with our DFT code for the band gap and the permittivities, and pydefect 0.10.1 for the correction"}, "notes": ["Only its likeliest places were calculated, so a lower one may have been missed.", "The remaining notes are on the crystal's structure and ground state.", "The gap in r²SCAN is typically 20 to 30% too narrow, by our tests."], "caution": "Some of these results are doubtful; see the notes after them.", "structure": {"cell": {"a": 4.466}, "sites": [["Na", "3c", 0, 0.5, 0.5], ["O", "1b", 0.5, 0.5, 0.5], ["Cl", "1a", 0, 0, 0]], "relaxed_in": "r²SCAN", "starting_structure": "a measured one from the Crystallography Open Database"}, "values": {"stable_charges": null, "transition_levels": null}, "ground_state": {"method": "r²SCAN", "program": "our DFT code", "energy_above_hull_meV_per_atom": 7, "magnetic_order": "none"}, "notes_on_the_results": {"notes": ["Charges from +1 to −1 were calculated, in a supercell of 50 atoms whose images lie 10.0 Å apart. There, at one mean-value k-point, away from Γ, VASP relaxed 13 defect structures with PBEsol, and then, with r²SCAN, the best at each charge that the defect held. A relaxation stops, often at its first step in the second functional, once it is predicted to gain under 4 meV more in the first or 8 meV in the second, and that gain is counted. One that runs out of steps may have up to 50 meV left. The size correction (after Kumagai and Oba) uses a static permittivity of 14.5.", "VASP then ran HSE06 on three of the defect's structures and on the perfect cell, with the atoms held. Those are the states that were stable in r²SCAN or might become so, and the hybrid hasn't tested any other charge. The valence-band top is the perfect cell's highest level, moved by r²SCAN's step from its k-point to the true top, and the gap of 3.6 eV is HSE06's by our DFT code.", "Its levels in HSE06 aren't settled, since not every run finished soundly.", "Counting from the valence-band top, the study from r²SCAN's energies, in the same gap, has (+1/−1) at 0.86 eV.", "These further numbers aren't settled. By HSE06's own states, at +1 and −1, (+1/−1) lies 0.99 eV above the valence-band top.", "Another form of this crystal is 3 meV per atom lower, so this one may be unstable to a distortion that this supercell can't hold."], "on_the_method": {"known_error": "This sort of defect wasn't checked systematically, but donors' levels deeper than 0.1 eV were 0.3 eV from measured ones on average, and anion vacancies' 0.5 eV."}}, "run_times": {"this_property": ["Our DFT code, r²SCAN single point, 2 runs (5 atoms): 3 s (500 k-points) and 4 s (5×5×5 k-mesh) on 4 vCPUs (Intel Xeon).", "Our DFT code, HSE06 single point with band energies (5 atoms, 5×5×5 k-mesh, bands at 2 k-points): 6 s on 16 vCPUs (AMD EPYC).", "Our DFT code, r²SCAN single point with band energies (5 atoms, 256 k-points, bands at 4 k-points): 5 s on 4 vCPUs (Intel Xeon).", "Our DFT code, r²SCAN DFPT Γ-point phonons, permittivity and Born charges with their ground state (5 atoms, 256 k-points, further k-points of its own for the field's response): 31 s on 4 vCPUs (AMD EPYC).", "pydefect, finite-size charge corrections, 22 runs: 2 to 4 s each on 4 vCPUs, summing to 58 s.", "Its runs, timed or not, include those on the perfect crystal, and the semilocal search for the defect's structures."]}}